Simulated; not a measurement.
{"material": "amorphous Ta₅₈Pb₄₂ oxide", "nominal_atomic_percent": {"O": 65.16, "Pb": 14.63, "Ta": 20.21}, "how_its_cells_were_made": "The learned potential PET-MAD-S 1.6 cooled 6 melts of about 99 atoms (starting temperature 4300 to 4400 K) at 94 to 98 K/ps, with its pressure corrected to DFT's, to 45% of their starting temperature, and then to 300 K in a few ps. VASP, in r²SCAN+rVV10 without spin, then relaxed each glass's atoms and volume at 0 K. Springs kept the hot anions from pairing. So fast a quench leaves more disorder than a real glass has, and the composition may really crystallise or unmix.", "cells": 6, "density": {"method": "The volume that VASP's r²SCAN+rVV10 gave after the learned potential's quench.", "known_error": "It was 4% from the measured density (root mean square) in 45 oxide glasses and dense films.", "g_per_cm3": 8.11}, "thermal_conductivity": {"method": "Calculated by the harmonic theory of Allen and Feldman, in r²SCAN+rVV10 without spin, by our plane-wave PAW DFT code. That relaxed each cell's atoms again at its volume, to 0.003 eV/Å, and found its force constants by perturbation theory, at 500 eV and Γ. They were interpolated to 4×4×4 wavevectors, with the long-ranged forces of the Born charges. A mode's diffusivity sums its couplings to the others by the heat flux, and we gave that sum's delta function a Gaussian's standard deviation of 0.89 to 0.96 meV, which is four spacings of the lower half of the modes. The modes have Bose–Einstein statistics, and the structure is frozen at every temperature. Anharmonicity, the long free paths of sound waves, any electrons' heat and a film's interfaces are left out.", "known_error": "It usually reads low, and it failed its check on films. For about 55 bulk oxide glasses at room temperature, it gave a median 0.8 of the measured value, and 0.65 to 1.1 for eight in ten. About a quarter of those were measured as diffusivities, which we multiplied by our own heat capacities. For 19 oxide and nitride films the median was 0.8 too, but that range was 0.5 to 1.6, and it predicted the changes between one laboratory's films no better than assuming none. In–Zn and In–Ga–Zn oxides read 0.45 to 0.75, and no oxide of Hf or Zr could be checked. Other temperatures are nearly unchecked, and the cold values can be much lower still, as Si₃N₄'s was at 100 K.", "numerical_tests": "In tests on three to fourteen oxide cells each, other k-points, a higher cutoff or HSE06 moved the value at 300 K by under 2%. Twice the atoms moved Al₂O₃'s by 2%, and SiO₂'s by −1 ± 8%. VASP's force constants, with our own sum, agreed within 3% in two cells.", "cautions": ["Some of these results are doubtful; see the notes after them."], "at_300_k_w_per_m_k": 0.491, "its_standard_error_over_the_cells": 0.02, "by_cell_at_300_k_w_per_m_k": {"1": 0.528, "2": 0.476, "3": 0.521, "4": 0.516, "5": 0.474, "6": 0.429}, "thermal_diffusivity_at_300_k_mm2_per_s": 0.239, "by_temperature_w_per_m_k": {"100 K": 0.267, "150 K": 0.351, "200 K": 0.413, "250 K": 0.458, "300 K": 0.491, "400 K": 0.533, "500 K": 0.557, "600 K": 0.572}, "notes_on_the_results": {"cautions": ["In cell 3, some interpolated modes away from Γ are imaginary, and are left out."]}}, "minimum_thermal_conductivity": {"method": "Cahill and Pohl's formula, for comparison, with the speeds of sound from Voigt's averages of VASP's r²SCAN+rVV10 elastic constants. For those a learned potential proposed how the ions follow a strain.", "known_error": "For about 75 oxides and nitrides, the value at 300 K was a median 1.0 times the measured one, and 0.7 to 1.6 for eight in ten. Such cells' Young's moduli average about a fifth under the measured ones, so the speeds are probably a tenth low.", "longitudinal_and_transverse_speeds_km_per_s": [2.97, 1.58], "at_300_k_w_per_m_k": 0.52, "at_high_temperature_w_per_m_k": 0.54}, "thermodynamics": {"method": "Our harmonic sums over the same r²SCAN+rVV10 modes of our DFT code, at constant volume.", "known_error": "They weren't checked against measurements. They leave out anharmonicity, expansion, the glass transition and the configurational entropy.", "heat_capacity_j_per_g_k": {"100 K": 0.131, "150 K": 0.175, "200 K": 0.209, "250 K": 0.234, "300 K": 0.253, "400 K": 0.277, "500 K": 0.291, "600 K": 0.3}, "vibrational_entropy_at_300_k_j_per_k_and_mole_of_atoms": 25.5, "zero_point_energy_mev_per_atom": 61.4}, "vibrations": {"method": "Our sums over the same harmonic r²SCAN+rVV10 modes and Allen–Feldman diffusivities of our DFT code, with the cells pooled. A participation ratio is 1 where all atoms share a mode's energy equally.", "known_error": "They weren't checked against measurements. In four cells of various glasses, VASP's wavenumbers agreed within about 5 cm⁻¹ (root mean square). So small a cell describes the lowest band poorly, and overstates a localised mode's participation ratio.", "columns": ["per cent of the modes", "their mean diffusivity in mm²/s", "per cent of the conductivity at 300 K", "their mean participation ratio at Γ", "per cent of the infrared intensity at Γ, by the Born charges of every cell"], "by_wavenumber_per_cm": {"0 to 50": [7.0, 0.358, 13.4, 0.16, 0.4], "50 to 100": [13.5, 0.246, 17.5, 0.22, 2.1], "100 to 150": [9.4, 0.211, 10.3, 0.31, 3.0], "150 to 200": [8.5, 0.209, 9.0, 0.33, 2.7], "200 to 250": [8.0, 0.214, 8.3, 0.33, 5.3], "250 to 300": [7.1, 0.255, 8.4, 0.32, 9.2], "300 to 350": [6.7, 0.273, 8.0, 0.3, 8.5], "350 to 400": [6.1, 0.247, 6.2, 0.28, 6.8], "400 to 450": [5.2, 0.22, 4.4, 0.23, 7.0], "450 to 500": [3.9, 0.184, 2.5, 0.17, 5.3], "500 to 550": [3.4, 0.157, 1.7, 0.14, 8.9], "550 to 600": [3.6, 0.209, 2.2, 0.15, 9.4], "600 to 650": [4.1, 0.214, 2.3, 0.18, 11.1], "650 to 700": [3.6, 0.273, 2.3, 0.18, 8.3], "700 to 750": [2.4, 0.349, 1.7, 0.18, 6.1], "750 to 800": [1.9, 0.261, 0.9, 0.17, 1.8], "800 to 850": [2.6, 0.109, 0.5, 0.13, 2.0], "850 to 900": [1.9, 0.1, 0.3, 0.11, 1.4], "900 to 950": [1.1, 0.055, 0.1, 0.06, 0.7]}}, "dielectric_response": {"method": "Perturbation theory in r²SCAN+rVV10 by our DFT code, on a shifted 2×2×2 mesh, with the ions' part from the harmonic modes at Γ. One soft mode can dominate that part in a cell, so these are medians over every cell.", "known_error": "These weren't themselves checked against measurements. In 356 oxide cells both constants were a median 2% above those of a method in VASP, whose static constant erred by about 25% against measured oxides. That one was 1.6 to 1.8 times too high for five of nine films with much La or Zr, and only 0.4 to 0.6 of the four highest measured constants, those of Nb₂O₅, SrTa₂O₆, LaLuO₃ and a bismuth borate.", "electronic_dielectric_constant": 4.5, "static_dielectric_constant": 24.3, "mean_born_charges_e": {"O": -2.53, "Pb": 3.23, "Ta": 5.79}}, "run_times": ["r²SCAN+rVV10 relaxation, perturbation theory with a field and Allen–Feldman sums in our DFT code, 6 runs (98 to 100 atoms): 649 to 739 s each on 16 vCPUs (AMD EPYC)."]}